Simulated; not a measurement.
{"formula": "Mn6Ge2B", "space_group": "P-62m", "property": "surface energy and work function", "of": {"face": "(0 0 0 1)", "terminations": ["Mn3B, with Mn3Ge2 at 1.59 Å beneath it as cut", "Mn3Ge2, with Mn3B at 1.59 Å beneath it as cut"]}, "method": {"name": "r²SCAN on a slab", "program": "dft", "known_error": "In our r²SCAN tests on four faces of Fe and Ni, work functions were 0.25 to 1.0 eV too low, and Fe's mean surface energy matched measurement; other magnets' are untested."}, "notes": ["The slab was started in the crystal's magnetic order, and no other was tried at the face.", "The surface stress is rough: in our test on one face of a metal, it went from 0.8 to 1.9 N/m with the mesh and the thickness.", "The moments are sizes, for each element's outermost atoms, however deep those lie. Each is within a sphere whose radius is about 0.4 of its atom's shortest bond, so a change in that bond at the face changes the value by that alone.", "The cut breaks 24.8 Mn–Mn (2.71 to 2.91 Å), 16.6 Mn–Ge (2.55 Å) and 8.3 Mn–B (2.20 Å) bonds per nm², for the two new faces together.", "The slab's two sides differ, so its energy and stress are their means, and any pair of numbers is in the order of the terminations.", "The slab is bare and stoichiometric. A learned potential (PET-OMat) chose its cut and starting positions, from which r²SCAN relaxed it, with its middle held. A reconstruction may have been missed, and no other thickness was tried.", "The remaining notes are on the crystal's structure and ground state.", "r²SCAN can give a metal moments that are too large, or that the real one lacks, and can choose the wrong order.", "r²SCAN's large moments on Mn made several metals' volumes over 5% too large in our tests."], "structure": {"cell": {"a": 6.468, "c": 3.176}, "sites": [["Mn", "3f", 0.2347, 0, 0], ["Mn", "3g", 0.6109, 0, 0.5], ["Ge", "2c", "1/3", "2/3", 0], ["B", "1b", 0, 0, 0.5]], "relaxed_in": "r²SCAN", "starting_structure": "a guess, made by putting other elements into another crystal's structure, and relaxing or resizing it with learned potentials", "slab": {"atoms": 36, "thickness_A": 12.7, "surface_cell": {"a": 6.47, "b": 6.47, "gamma": 120.0}}}, "values": {"mean_surface_energy_J_per_m2": 1.76, "work_function_eV": [3.31, 4.27], "mean_tensile_surface_stress_averaged_over_directions_N_per_m": 1.5, "outer_atoms_move_out_from_slab_middle_A": [{"Mn": 0.05, "B": -0.22}, {"Mn": -0.08, "Ge": 0.06}], "moment_within_spheres_of_topmost_atoms_μB": [{"Mn": 3.76}, {"Mn": 3.32}], "their_moment_within_spheres_in_the_crystal_μB": [{"Mn": 3.32}, {"Mn": 2.98}]}, "ground_state": {"method": "r²SCAN", "program": "dft", "energy_above_hull_meV_per_atom": 21, "magnetic_order": "ferromagnetic"}, "run_times": {"this_property": ["The learned potential PET-OMat, first guess at the structure, which DFT may not use (9 atoms): 10 s on 4 vCPUs (AMD EPYC).", "The learned potential PET-OMat, screening and relaxations of candidate slabs, 3 runs (at most 96 atoms): from 71 s (1 face) to 4.7 min (9 faces) on 16 vCPUs, summing to 7.2 min.", "r²SCAN relaxation in a fixed cell, 3 runs (spin-polarised, cell with vacuum, 5 steps): from 68 s (18 atoms, 72 k-points) to 2.2 min (36 atoms, 36 k-points) on 16 vCPUs, summing to 4.5 min.", "r²SCAN single point, 6 runs (spin-polarised): from 27 s (9 atoms, 1,701 k-points) to 3.1 min (36 atoms, 90 k-points, cell with vacuum) on 16 vCPUs, summing to 7.4 min.", "Together these used 5.1 vCPU-hours.", "These runs were for 3 cuts of its faces together."]}}